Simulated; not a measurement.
{"material": "amorphous Si₄O₅N₂", "defect": "interstitial Ag", "method": "These results are calculated by density functional theory, in the hybrid HSE06 unless a key names another functional. The film is modelled by 6 periodic cells, with no surface, which were chosen from 32 for a low energy, a wide gap and few dangling bonds. First learned NEP potentials quenched them from the melt at about 4 K/ps and a chosen density, with springs against gas molecules, and the learned PET-MAD-S 1.6 annealed those. r²SCAN then aged each by keeping whichever of over 100 local disturbances lowered it, and r²SCAN+rVV10 relaxed it to zero stress. Plain r²SCAN then relaxed its atoms once more. Each site is a random hollow of a cell. The film only relaxes about the defect, and isn't melted or annealed with it, so an impurity that was there during growth may be bonded otherwise. The search can move the defect by a bond or more, and to another place at each charge. Our plane-wave PAW DFT code relaxed each charge at fixed volume and spin, first in r²SCAN (500 eV) from distorted starts and from the neighbouring charges' structures, and then in HSE06 (450 eV) from the best of those, at the k-point (¼, ¼, ¼), with Γ too for the band edges. Spin–orbit coupling and zero-point motion are left out. Charged cells have Kumagai and Oba's correction, and vertical levels that of Gake et al., both in our own code, with the film's dielectric constants from perturbation theory in r²SCAN, at Γ in one to three of its cells.", "known_error": "In our tests, mostly on vacancies, H and main-group guests in oxides and nitrides, a site's thermodynamic level in HSE06 moved by 0.05 eV in VASP at the same structures (root mean square), by 0.2 in a cell four times as large, and by 0.2 with 60% more starts, which moved a mean of six sites by 0.1. Most hardly moved, and a few by 1 eV or more. Those starts moved HSE06's vertical levels by 0.4 eV, and formation energies in both HSE06 and r²SCAN by 0.2, apart from two sites in Si₃N₄. Where we compared them, HSE06's gaps of such cells lay from about 1.5 eV under measured ones (SiO₂ and AlN) to about 1 over (Nb₂O₅), so whether a level near an edge is in a real film's gap isn't settled.", "check_against_measurements": "We found no measured level of an identified defect in an amorphous nitride. In HSE06, eleven vertical levels in amorphous oxides were 0.9 eV from measured absorption, photoemission and detrapping energies (root mean square), which misses our bar of 0.6, though an absorption also has the attraction that these leave out. The error in a change was 1.2 eV, against 2.1 for predicting none. HSE06's thermodynamic levels in two silicate glasses failed against redox potentials in melts: under 80% of pairs were in order, and changes were worse than predicting none. A melt compensates each charge and these cells don't, and the errors follow the defect's charge, by about 1 eV for each unit.", "warnings": ["Some of these results are doubtful; see the notes after them."], "definitions": "A level is the Fermi level at which two relaxed charges are equal in energy, whatever barrier lies between them. A vertical level keeps the atoms of its first charge, and has no attraction between electron and hole. Each method's edges are its own highest filled and lowest empty levels of the same cell with nothing added. They can be tail states, and they and the film's own traps can lie on the miscoordinated atoms that a fast quench leaves. U is the level at which a charge gains an electron less that at which it loses one. It is given only at sites where every carrier is on or beside the defect, and the spin on the Ag changes in both steps with no bond between anions made or broken, so its mean needn't be the difference of the mean levels. A carrier counts as spread if under about half of it lies in a sphere of 15 atoms' volume. So small a cell can't hold a shallow, hydrogen-like state. A state with no unpaired electron is spin-restricted. Each method has its own state of each charge, which is the lowest that it found, except that one with a spread carrier has to be 0.7 eV lower to count, and one with a carrier trapped elsewhere 0.5 eV. Charges that weren't tried can be lower, as the film itself can trap further carriers. A bond is any contact within 0.45 Å of the covalent radii's sum that no third atom bridges at over 80°. Formation energies have the Fermi level at the method's own valence edge, and exchange atoms with fcc Ag. They leave out what the glass itself gained, where undoing the defect shows a gain. If the Ag held all the change, its formal valence would be the charge. An atom's spin or share is that in its Voronoi cell.", "charges_tried": ["+2", "+1", "0", "−1"], "charges_left_out_as_too_large_for_the_cell": ["+3"], "site": "5 of 6", "place_angstrom": [9.97, 9.85, 4.2], "the_host_cells_atoms_by_number_of_bonds_in_r2scan": {"N": {"2": 1, "3": 19}, "O": {"2": 49, "3": 1}, "Si": {"4": 40}}, "structure_before_relaxing_made_from_the_r2scan_host": {"lattice_angstrom": [[11.436, -0.091, 0.064], [-0.092, 11.406, 0.148], [0.065, 0.148, 11.152]], "positions_angstrom": {"N1": [10.45, 8.49, 7.92], "N2": [9.74, 11.21, 1.17], "N3": [2.96, 6.52, 1.05], "N4": [5.6, 7.33, 1.32], "N5": [2.16, 5.39, 9.82], "N6": [3.51, 3.82, 0.92], "N7": [4.33, 5.38, 3.16], "N8": [11.22, 1.05, 9.98], "N9": [2.45, 9.31, 1.1], "N10": [0.33, 5.61, 5.06], "N11": [7.03, 7.51, 9.93], "N12": [4.31, 1.19, 1.29], "N13": [8.2, 6.93, 7.5], "N14": [7.2, 0.73, 1.1], "N15": [5.28, 9.98, 1.99], "N16": [6.26, 11.31, 6.02], "N17": [2.19, 2.65, 9.19], "N18": [9.1, 6.66, 4.91], "N19": [1.09, 6.95, 7.54], "N20": [9.8, 6.37, 9.81], "O21": [4.19, 5.6, 5.84], "O22": [6.23, 3.07, 0.58], "O23": [2.22, 8.06, 9.94], "O24": [4.86, 5.73, 10.52], "O25": [0.94, 4.33, 7.57], "O26": [7.29, 8.11, 3.23], "O27": [6.69, 2.39, 7.07], "O28": [11.41, 8.08, 5.4], "O29": [8.11, 5.45, 2.86], "O30": [5.93, 6.0, 7.82], "O31": [3.61, 6.83, 8.09], "O32": [10.62, 11.05, 7.28], "O33": [7.74, 1.95, 4.75], "O34": [1.38, 9.65, 6.94], "O35": [5.77, 0.77, 3.4], "O36": [5.89, 3.79, 4.95], "O37": [8.21, 4.31, 6.11], "O38": [3.22, 10.98, 3.24], "O39": [0.96, 0.05, 1.4], "O40": [11.27, 3.72, 9.96], "O41": [10.38, 4.05, 3.48], "O42": [2.35, 0.18, 10.29], "O43": [8.47, 3.08, 1.95], "O44": [10.83, 7.11, 2.96], "O45": [11.01, 2.24, 1.1], "O46": [3.73, 8.16, 3.11], "O47": [1.71, 4.38, 3.02], "O48": [0.44, 7.33, 0.61], "O49": [10.23, 5.76, 7.17], "O50": [0.22, 10.03, 10.8], "O51": [4.71, 2.51, 9.94], "O52": [1.6, 0.58, 7.84], "O53": [6.08, 8.7, 7.55], "O54": [3.87, 2.71, 3.37], "O55": [4.31, 1.54, 7.54], "O56": [10.2, 5.16, 1.26], "O57": [7.99, 11.05, 3.52], "O58": [0.58, 2.87, 4.9], "O59": [8.27, 10.01, 7.29], "O60": [7.67, 9.54, 1.24], "O61": [1.11, 0.33, 5.26], "O62": [4.05, 4.14, 7.96], "O63": [9.16, 7.47, 0.86], "O64": [9.38, 10.39, 9.61], "O65": [6.46, 6.28, 4.73], "O66": [7.49, 5.68, 11.44], "O67": [6.15, 11.28, 8.44], "O68": [10.83, 0.9, 3.4], "O69": [8.9, 2.52, 10.7], "O70": [1.83, 1.58, 3.05], "Si71": [0.71, 1.43, 4.19], "Si72": [5.82, 1.01, 7.18], "Si73": [3.29, 4.06, 2.65], "Si74": [7.16, 3.13, 5.7], "Si75": [1.98, 7.77, 0.42], "Si76": [6.14, 6.56, 11.08], "Si77": [6.46, 8.71, 1.93], "Si78": [10.53, 6.76, 1.38], "Si79": [0.43, 4.24, 4.03], "Si80": [8.2, 10.95, 1.85], "Si81": [5.21, 5.24, 4.64], "Si82": [10.77, 6.86, 4.54], "Si83": [9.67, 10.0, 8.05], "Si84": [0.43, 5.59, 6.76], "Si85": [7.76, 6.69, 3.84], "Si86": [3.83, 2.69, 8.61], "Si87": [10.4, 10.98, 10.72], "Si88": [9.7, 7.01, 8.34], "Si89": [2.21, 6.85, 8.86], "Si90": [10.54, 2.49, 10.7], "Si91": [0.77, 11.15, 6.87], "Si92": [4.67, 2.62, 0.38], "Si93": [5.69, 0.29, 1.81], "Si94": [3.62, 9.64, 2.38], "Si95": [8.71, 5.83, 6.33], "Si96": [0.4, 8.38, 6.9], "Si97": [3.38, 1.22, 2.77], "Si98": [1.27, 4.06, 9.17], "Si99": [7.68, 2.35, 0.74], "Si100": [6.68, 10.19, 7.3], "Si101": [4.44, 5.62, 7.44], "Si102": [7.05, 0.5, 4.37], "Si103": [8.53, 6.79, 10.74], "Si104": [6.75, 7.35, 8.24], "Si105": [4.18, 6.84, 2.22], "Si106": [1.48, 10.52, 0.4], "Si107": [1.43, 1.13, 9.33], "Si108": [9.27, 4.42, 2.36], "Si109": [3.35, 5.38, 11.11], "Si110": [11.04, 0.76, 1.8], "Ag111": [9.97, 9.85, 4.2]}}, "gap_in_hse06_ev": 5.08, "gap_in_r2scan_ev": 4.14, "levels": [{"charges": "+2/+1", "above_valence_edge_in_hse06_ev": -0.34, "below_conduction_edge_in_hse06_ev": 5.42, "above_valence_edge_in_r2scan_ev": -0.94, "notes_on_hse06": ["Here it lies below the valence edge, so charge +2 is at best metastable.", "Here a carrier lies mainly on the film's atoms beyond the defect's first neighbours at charge +2, in a trap that the film has anyway or that the defect made."]}, {"charges": "+1/0", "above_valence_edge_in_hse06_ev": 3.21, "below_conduction_edge_in_hse06_ev": 1.87, "above_valence_edge_in_r2scan_ev": 2.49}, {"charges": "0/−1", "above_valence_edge_in_hse06_ev": 2.97, "below_conduction_edge_in_hse06_ev": 2.11, "above_valence_edge_in_r2scan_ev": 2.19}, {"charges": "+1/−1", "above_valence_edge_in_hse06_ev": 3.09, "below_conduction_edge_in_hse06_ev": 1.99, "above_valence_edge_in_r2scan_ev": 2.34}], "vertical_levels": [{"from_charge": "+1", "to_charge": "0", "above_valence_edge_in_hse06_ev": 4.22, "below_conduction_edge_in_hse06_ev": 0.87}, {"from_charge": "0", "to_charge": "+1", "above_valence_edge_in_hse06_ev": 2.06, "below_conduction_edge_in_hse06_ev": 3.03}, {"from_charge": "0", "to_charge": "−1", "above_valence_edge_in_hse06_ev": 4.95, "below_conduction_edge_in_hse06_ev": 0.13}, {"from_charge": "−1", "to_charge": "0", "above_valence_edge_in_hse06_ev": 0.91, "below_conduction_edge_in_hse06_ev": 4.18}], "u_by_charge_in_hse06_ev": {"0": -0.23}, "states_in_hse06": [{"charge": "+2", "unpaired_electrons": 1, "carriers": "some trapped elsewhere in the film", "formation_energy_in_r2scan_ev": 1.42, "correction_included_in_hse06_ev": 1.78, "bonds_of_the_added_Ag": "O at 2.33, O at 2.54 Å", "atoms_with_most_spin": [{"atom": "N20", "spin": 0.81, "from_the_added_atom_angstrom": 6.3, "bonds": "Si at 1.67, Si at 1.70 Å"}], "unpaired_electrons_tried_in_either_method": [1], "starts": {"HSE06": 2, "r²SCAN": 15}, "largest_force_ev_per_angstrom": 0.024, "relaxed_positions_of_atoms_that_moved_over_0.15_angstrom": {"O63": [9.26, 7.53, 0.69], "Ag111": [9.78, 10.04, 4.72]}}, {"charge": "+1", "unpaired_electrons": 0, "carriers": "on or beside the defect", "lowest_of_the_charges_tried_at_fermi_levels": "below 3.09 eV", "formation_energy_in_r2scan_ev": 0.48, "correction_included_in_hse06_ev": 0.59, "bonds_of_the_added_Ag": "O at 2.41, O at 2.48, N at 2.56 Å", "unpaired_electrons_tried_in_either_method": [0, 2], "starts": {"HSE06": 1, "r²SCAN": 15}, "largest_force_ev_per_angstrom": 0.028, "relaxed_positions_of_atoms_that_moved_over_0.15_angstrom": {"Ag111": [8.94, 9.29, 4.95]}}, {"charge": "0", "unpaired_electrons": 1, "carriers": "on or beside the defect", "formation_energy_in_r2scan_ev": 2.97, "bonds_of_the_added_Ag": "none", "atoms_with_most_spin": [{"atom": "Ag111", "spin": 0.56}], "unpaired_electrons_tried_in_either_method": [1], "starts": {"HSE06": 1, "r²SCAN": 19}, "largest_force_ev_per_angstrom": 0.024, "relaxed_positions_of_atoms_that_moved_over_0.15_angstrom": {"O44": [10.9, 6.96, 2.95], "Ag111": [10.09, 9.71, 3.93]}}, {"charge": "−1", "unpaired_electrons": 0, "carriers": "on or beside the defect", "lowest_of_the_charges_tried_at_fermi_levels": "above 3.09 eV", "formation_energy_in_r2scan_ev": 5.16, "correction_included_in_hse06_ev": -0.02, "bonds_of_the_added_Ag": "Si at 2.29, O at 2.32, O at 2.35 Å", "unpaired_electrons_tried_in_either_method": [0], "starts": {"HSE06": 1, "r²SCAN": 14}, "largest_force_ev_per_angstrom": 0.037, "relaxed_positions_of_atoms_that_moved_over_0.15_angstrom": {"N10": [0.89, 5.38, 5.2], "N18": [8.98, 6.85, 4.88], "O25": [0.82, 4.3, 7.76], "O28": [11.52, 7.81, 5.48], "O40": [11.34, 3.72, 10.17], "O41": [10.38, 4.13, 3.63], "O44": [10.72, 7.26, 2.96], "O47": [1.64, 4.23, 2.92], "O65": [6.32, 6.34, 4.68], "Si82": [10.29, 7.93, 4.4], "Ag111": [9.83, 10.18, 4.33]}}], "notes_on_the_results": {"warnings": ["HSE06 often shares a hole between two O in silica, as at five of our six sites of Al there, where spin resonance finds it on one."]}}